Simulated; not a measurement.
{"formula": "CsLiWO4", "space_group": "Cc", "property": "band gap", "method": {"name": "HSE06, without phonons or spin–orbit coupling, but for the values that name the coupling", "program": "dft"}, "notes": ["The change that spin–orbit coupling makes to the gap is from HSE06 made self-consistent with it."], "values": {"band_gap_eV": 6.27, "gap_type": "direct", "valence_top_at": "Γ", "conduction_bottom_at": "Γ", "least_direct_gap_eV": 6.27, "band_gap_with_spin_orbit_eV": 6.27, "least_direct_gap_with_spin_orbit_eV": 6.27}, "structure": {"cell": {"a": 10.136, "b": 5.877, "c": 10.285, "beta": 110.13}, "sites": [["Cs", "4a", 0, 0.2359, 0], ["Li", "4a", 0.1209, 0.2444, 0.3725], ["W", "4a", 0.246, 0.2515, 0.7477], ["O", "4a", 0.1415, 0.0409, 0.7902], ["O", "4a", 0.1963, 0.4745, 0.2879], ["O", "4a", 0.2193, 0.2356, 0.5678], ["O", "4a", 0.4264, 0.2056, 0.8448]], "relaxed_in": "r²SCAN", "starting_structure": "a calculated one from the Open Quantum Materials Database"}, "ground_state": {"method": "r²SCAN", "program": "dft", "energy_above_hull_meV_per_atom": 0, "band_gap_eV": 5.33, "band_gap_with_spin_orbit_eV": 5.33, "magnetic_order": "none"}, "notes_on_the_results": {"on_the_method": {"known_error": "In our tests on 35 oxides of early transition metals to which it gave over 4 eV, HSE06's gap was always wider than the measured one, mostly an edge of absorption, by 1.0 eV on average."}}, "run_times": {"this_property": ["HSE06 single point with band energies (14 atoms, 24 k-points, bands at 3 k-points): 20 s on 16 vCPUs (Intel Xeon).", "HSE06 single point (14 atoms, 15 k-points): 9 s on 16 vCPUs (Intel Xeon).", "HSE06+SOC single point (14 atoms, 15 k-points): 57 s on 16 vCPUs (Intel Xeon).", "Together these used 23 vCPU-minutes."]}}